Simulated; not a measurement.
{"formula": "Ba2CdBiSb", "space_group": "Cmc2_1", "property": "orbital make-up of the electronic states", "method": {"name": "r²SCAN+rVV10, with Löwdin's projections of the states", "program": "our DFT code", "known_error": "In our tests on 61 crystals, our DFT code and VASP agreed within 0.05 eV on a centre and 1 point on a share nine times in ten, but another choice of orbitals often changes a share by 10 to 60% of itself, and typically moves a centre by 0.1 eV, or by 0.3 for an early metal's d and 0.7 for a metal's p."}, "notes": ["Our DFT code projects the states on free atoms' orbitals, made orthogonal by Löwdin's method, and our own script averages over energy, so counts and shares are approximate.", "A shell's centre is the mean energy of the middle 80% of its filled states, over all its element's atoms, and its marks are the means around their 10% and 90% points. Its count includes its share of the bonds, so a formally empty shell has one too.", "In our tests against measurement (in arXiv:1505.05245 and arXiv:2007.11150), r²SCAN put the d states of Zn and Cd 1.6 to 3.2 eV too high.", "Energies are from the valence-band top, and states are counted down to −17 eV. A shell may have gaps between its marks, so its centre is a mean and needn't be a level. Weight in a distant band can pull a mark far out, and the centre too.", "The shares of the highest filled and the lowest empty state are means over any states that are degenerate with them. Those within 0.3 eV can differ, since a flatter band nearby can outweigh that state.", "The rest of the states lies in shells that aren't named, such as most elements' outer s, or in no orbital, as between the atoms. At the lowest empty state it is so large that the named shells are a poor description. Most metals' empty p shells aren't projected on, so their neighbours' counts and shares take in part of that weight.", "The empty d shell of Ba is projected on for the shares, and not for the counts.", "The d shell of Ba is wide enough to take in part of the neighbours' states, so its weight in the filled states can be too high.", "These states are calculated without spin–orbit coupling, which would split Ba 5p, Bi 6p and Sb 5p, and could mix or swap the make-up of the band edges.", "The remaining notes are on the crystal's structure and ground state.", "The ground state's two gaps alone don't show whether spin–orbit coupling has inverted the bands.", "Without spin–orbit coupling, the gap in r²SCAN+rVV10 of a compound of Pb, Bi or Po can be far wider than the real one, as it is in PbTe and Bi₂Te₃.", "With spin–orbit coupling a gap in r²SCAN+rVV10 is usually too narrow, unless the bands are inverted, so it needn't be nearer the real one than the gap without."], "values": {"filled_shells": {"Ba 5p": {"electrons_per_atom": 6.0, "centre_eV": -13.68, "lower_mark_eV": -13.9, "upper_mark_eV": -13.3}, "Cd 4d": {"electrons_per_atom": 10.0, "centre_eV": -8.89, "lower_mark_eV": -9.3, "upper_mark_eV": -8.5}, "Bi 6s": {"electrons_per_atom": 1.9, "centre_eV": -10.08, "lower_mark_eV": -10.8, "upper_mark_eV": -8.6}, "Bi 6p": {"electrons_per_atom": 4.8, "centre_eV": -1.37, "lower_mark_eV": -3.3, "upper_mark_eV": -0.6}, "Sb 5s": {"electrons_per_atom": 1.8, "centre_eV": -8.6, "lower_mark_eV": -9.6, "upper_mark_eV": -6.9}, "Sb 5p": {"electrons_per_atom": 4.8, "centre_eV": -1.6, "lower_mark_eV": -3.7, "upper_mark_eV": -0.8}}, "shares_within_0.3_eV_of_the_valence_band_top_percent": {"Bi 6p": 54, "Sb 5p": 25, "Ba 5d": 16, "Cd 4d": 1, "the rest": 4}, "shares_within_0.3_eV_of_the_conduction_band_bottom_percent": {"Ba 5d": 44, "Bi 6p": 12, "Sb 5p": 8, "Sb 5s": 6, "Bi 6s": 2, "the rest": 28}, "shares_of_the_highest_filled_state_percent": {"Bi 6p": 68, "Sb 5p": 18, "Ba 5d": 11, "Cd 4d": 1, "the rest": 3}, "shares_of_the_lowest_empty_state_percent": {"Ba 5d": 20, "Bi 6p": 17, "Sb 5s": 12, "Bi 6s": 6, "Sb 5p": 1, "the rest": 44}}, "structure": {"cell": {"a": 4.944, "b": 18.374, "c": 8.495}, "sites": [["Ba", "4a", 0, 0.0305, 0], ["Ba", "4a", 0, 0.2097, 0.3379], ["Cd", "4a", 0, 0.4086, 0.154], ["Bi", "4a", 0, 0.4325, 0.7905], ["Sb", "4a", 0, 0.1676, 0.7332]], "relaxed_in": "r²SCAN+rVV10", "starting_structure": "a calculated one from the Open Quantum Materials Database"}, "ground_state": {"method": "r²SCAN+rVV10", "program": "our DFT code", "energy_above_hull_meV_per_atom": 0, "magnetic_order": "none"}, "notes_on_the_results": {"notes": ["The highest energy at which Ba 5p holds most of the states is −13.30 eV, and the next band begins 2.85 eV above that."]}, "run_times": {"this_property": ["Our DFT code, r²SCAN+rVV10 single point with density of states, 2 runs (10 atoms, 144 k-points, 1,008-point k-mesh for the density of states): 69 s to 2.0 min each on 16 vCPUs.", "Of these, the runs added for the analysis of the shells (methods run: r²SCAN+rVV10) used 31 vCPU-minutes.", "Of these, the runs added for the analysis of the band edges (methods run: r²SCAN+rVV10) used 18 vCPU-minutes.", "A calculation may also rest on runs that weren't added for it."]}}